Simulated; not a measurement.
{"material": "amorphous SiO₂/largely crystalline HfO₂ with an oxide layer of 75% B and 25% P", "family": "dipole layers between amorphous silica and largely crystalline hafnia", "design": {"dopant": "P", "codopant": "B", "share": 75}, "added_cations_1e14_per_cm2": {"B": 5.44, "P": 1.81}, "method": "Learned potentials made this structure. NEP89 quenched the two films, and PET-MAD relaxed them, and then, with every mass set to 25 u, melted the middle of the stack at 5000 K, held it at 3200 K for 4.5 ps, cooled it to 1400 K in 9 ps and then to 100 K, and relaxed it. r²SCAN at 500 eV (PAW, Γ point, dipole correction) then relaxed it for up to 12 steps, towards 0.12 eV/Å. Atoms tagged 0 stayed where the potentials put them, and those tagged 2 moved as one body. The undoped stacks' and crystalline oxides' values were calculated beforehand in the DFT code, with the same PAW files. A threshold shift is the vacuum step of a blank, which is the same stack with a layer of HfO₂, less this stack's. In trials with P alone, no chain of bonds joined the silica to the hafnia in 3 of 16 cells. The shift of such a cell is that of two separate faces with the oxide between them, and not of a bonded gate stack.", "check_against_measurements": "This method missed its check: for six elements, differences between mean shifts were 0.32 V off, where 0.25 was allowed and predicting no change gives 0.44. That supports a large change's direction, and not its size. The other quantities are unchecked. No measured shift was compared for B. No measured shift was compared for P.", "limits": "There is no silicon channel, gate metal or fixed charge, and the layer was put at the interface by hand. The potentials have no explicit long-range electrostatics. PET-MAD's energies favour large dipoles more than r²SCAN's do, so it probably exaggerates differences between layers. The slab's free faces can set its gap. The melt's height is fixed by an assumed volume for each oxide, which the added thickness mostly repeats.", "note": "This is one small glass. Its step scatters from glass to glass by 0.6 to 1.2 V, depending on the layer, so only the mean of many is a prediction. A state's shares are as the DFT code divides it among the atoms, and another division would give other shares.", "zero_of_the_shifts": "The blank only adds HfO₂ to HfO₂, which should shift nothing, yet its vacuum step lies 0.26 ± 0.05 V from that of the stack with no layer, for an unknown cause. So the zero of these shifts is unsure by about that much, and those from the blank were mostly more negative than the measured ones.", "threshold_shift_of_all_cells_V": {"mean": -0.31, "standard_error": 0.099, "cells": 124, "mean_from_the_stack_with_no_layer": -0.061}, "r2SCAN": {"vacuum_step_hafnia_less_silica_eV": -1.788, "slab_gap_eV": 3.987, "highest_filled_state_shares": {"Si": 0.01, "O": 0.94, "Hf": 0.01, "B": 0.0, "P": 0.04}, "lowest_empty_state_shares": {"Si": 0.0, "O": 0.41, "Hf": 0.58, "B": 0.01, "P": 0.0}, "threshold_shift_V": 0.315, "largest_force_left_eV_per_angstrom": 0.109, "dopants": {"B": {"effective_coordination_number": 2.95, "oxygen_bond_angstrom": 1.367, "share_of_its_oxygens_on_Si": 0.2, "share_of_its_oxygens_on_Hf": 0.6}, "P": {"effective_coordination_number": 3.88, "oxygen_bond_angstrom": 1.534, "share_of_its_oxygens_on_Si": 0.38, "share_of_its_oxygens_on_Hf": 0.38}}, "Si_O_Si_bridges": 43, "oxygens_on_one_Si": 10, "O_O_bonds": 0}, "structure_from_the_learned_potentials": {"cell_angstrom": [10.5, 10.5, 29.0], "elements": "Si Si O O O O O Si O O Si O O O Si O O O Si O O Si Si O O O O Si O O O O Si O Si O Si O Si O O O O O Si O Si Si Si O O Si Si O O O O O O Si O O O O O Si O Si Si O Si O O O O Hf O Hf Hf Hf O O O O O O Hf Hf Hf O O O Hf Hf Hf O O O O O Hf O O O O Hf Hf O O Hf O Hf O O O Hf Hf O O O Hf Hf O O Hf O Hf Hf O Hf O Hf O O O O O O O O O O O O O O B O O O O B B O P O P O B O O O O B B O", "tags": "0001110101000000110010010001101100011110110111111000000001011011000101102221221221121121121221121121222211112222121212121211112221221111111122221111111111111111111111", "positions_angstrom": [[7.484, 8.54, 6.197], [7.099, 0.85, 6.186], [1.597, 6.34, 5.855], [4.52, 5.363, 14.477], [5.419, 4.627, 12.114], [8.599, 8.506, 11.338], [4.735, 9.194, 8.864], [1.691, 9.195, 11.534], [6.748, 2.186, 5.319], [8.21, 0.544, 11.468], [2.865, 2.581, 6.322], [6.34, 3.605, 7.43], [8.898, 7.745, 6.244], [1.711, 3.65, 5.885], [1.023, 4.974, 6.496], [5.766, 0.5, 7.085], [2.942, 5.842, 12.69], [8.287, 4.519, 12.865], [5.43, 6.338, 5.96], [4.28, 2.982, 5.682], [6.469, 2.516, 10.945], [6.027, 9.98, 8.336], [9.657, 0.68, 8.016], [9.995, 2.913, 11.596], [5.428, 6.012, 7.576], [2.886, 7.628, 7.812], [1.308, 4.886, 8.098], [3.839, 0.753, 11.865], [1.508, 6.253, 10.343], [9.919, 5.189, 6.304], [6.61, 0.301, 9.556], [0.399, 5.246, 12.392], [6.574, 5.019, 8.212], [10.076, 2.051, 8.81], [5.82, 3.424, 5.889], [4.2, 3.686, 9.993], [6.684, 0.928, 11.03], [5.425, 0.359, 11.927], [1.538, 6.276, 11.981], [6.456, 7.503, 5.531], [1.621, 3.01, 10.114], [9.976, 4.617, 9.714], [7.07, 8.876, 7.745], [10.291, 3.701, 14.29], [5.627, 3.884, 10.728], [6.522, 4.843, 9.785], [9.835, 4.096, 12.763], [7.376, 9.03, 15.213], [9.255, 9.948, 10.833], [3.097, 2.569, 7.921], [2.08, 8.963, 5.726], [1.762, 10.338, 6.556], [2.645, 7.499, 6.207], [8.332, 1.097, 7.206], [2.472, 10.2, 8.0], [7.482, 9.965, 5.385], [10.321, 6.966, 8.255], [2.405, 8.805, 10.138], [4.007, 6.961, 5.518], [0.514, 5.767, 9.181], [2.798, 10.104, 12.304], [2.395, 1.121, 5.801], [9.373, 10.083, 9.207], [3.508, 1.245, 10.34], [0.201, 0.15, 6.885], [9.241, 6.435, 7.134], [7.943, 5.784, 7.825], [10.497, 3.09, 10.039], [3.154, 8.936, 8.733], [0.288, 10.028, 11.375], [3.076, 2.619, 9.541], [5.884, 4.93, 5.233], [5.542, 4.153, 21.751], [5.544, 7.654, 21.744], [8.069, 0.66, 21.945], [0.897, 7.67, 19.491], [8.066, 7.658, 21.942], [4.285, 0.653, 23.328], [7.96, 1.859, 18.458], [9.535, 4.156, 23.34], [2.815, 7.65, 21.935], [6.668, 5.553, 15.754], [6.243, 3.379, 14.426], [0.295, 0.666, 21.747], [1.504, 2.803, 19.832], [2.788, 7.631, 19.029], [4.287, 4.151, 23.334], [0.986, 0.204, 18.712], [5.129, 4.017, 16.138], [5.575, 2.405, 23.708], [7.329, 1.305, 14.498], [0.291, 4.154, 21.757], [9.535, 7.657, 23.329], [0.272, 2.768, 15.892], [6.103, 4.146, 19.589], [3.136, 2.399, 23.763], [1.488, 9.475, 20.22], [4.353, 2.878, 19.681], [0.327, 9.408, 23.691], [3.103, 10.379, 15.757], [1.704, 9.404, 22.224], [0.293, 7.652, 21.746], [2.819, 0.657, 21.938], [3.136, 9.401, 23.749], [6.304, 3.588, 17.704], [5.012, 0.804, 19.704], [2.981, 4.141, 19.064], [7.189, 5.926, 20.028], [8.386, 5.912, 23.762], [9.539, 0.658, 23.331], [5.546, 0.664, 21.749], [1.7, 2.404, 22.237], [2.772, 3.888, 14.036], [5.575, 9.405, 23.695], [0.398, 3.872, 17.548], [6.951, 5.906, 22.233], [4.671, 7.684, 19.402], [8.067, 4.157, 21.954], [2.065, 1.899, 14.864], [3.137, 5.906, 23.759], [10.428, 4.167, 19.497], [6.954, 9.408, 22.232], [6.741, 2.186, 20.122], [9.367, 7.14, 13.391], [4.773, 10.153, 16.852], [9.655, 0.992, 18.878], [4.284, 7.651, 23.323], [1.699, 5.901, 22.236], [8.388, 9.407, 23.76], [6.609, 5.284, 13.506], [0.326, 5.908, 23.708], [6.951, 2.408, 22.239], [4.57, 5.515, 19.373], [9.915, 1.1, 14.636], [9.544, 6.212, 19.349], [3.424, 4.04, 17.153], [8.523, 3.644, 19.176], [0.363, 8.956, 18.087], [6.235, 0.684, 18.057], [5.551, 9.399, 20.065], [8.388, 2.406, 23.767], [5.575, 5.905, 23.7], [0.327, 2.403, 23.71], [2.816, 4.153, 21.951], [5.888, 9.529, 15.33], [7.69, 6.255, 17.796], [6.227, 2.11, 14.862], [6.944, 7.108, 12.667], [7.745, 7.645, 15.909], [3.6, 1.96, 12.944], [1.51, 5.564, 19.896], [3.457, 5.058, 13.675], [7.356, 6.477, 16.49], [5.036, 8.348, 17.624], [8.604, 1.004, 15.326], [5.24, 1.846, 15.758], [8.28, 7.891, 12.769], [1.384, 7.845, 12.349], [2.21, 0.832, 15.806], [8.722, 2.109, 16.456], [7.886, 9.151, 13.662], [3.47, 0.322, 18.515], [1.26, 1.063, 16.796], [2.855, 2.556, 13.891], [8.195, 6.164, 19.062], [8.351, 10.147, 16.02]]}, "structure_after_r2SCAN": {"cell_angstrom": [10.5, 10.5, 29.0], "elements": "Si Si O O O O O Si O O Si O O O Si O O O Si O O Si Si O O O O Si O O O O Si O Si O Si O Si O O O O O Si O Si Si Si O O Si Si O O O O O O Si O O O O O Si O Si Si O Si O O O O Hf O Hf Hf Hf O O O O O O Hf Hf Hf O O O Hf Hf Hf O O O O O Hf O O O O Hf Hf O O Hf O Hf O O O Hf Hf O O O Hf Hf O O Hf O Hf Hf O Hf O Hf O O O O O O O O O O O O O O B O O O O B B O P O P O B O O O O B B O", "tags": "0001110101000000110010010001101100011110110111111000000001011011000101102221221221121121121221121121222211112222121212121211112221221111111122221111111111111111111111", "positions_angstrom": [[7.484, 8.54, 6.197], [7.099, 0.85, 6.186], [1.597, 6.34, 5.855], [4.534, 5.418, 14.416], [5.398, 4.663, 12.074], [8.655, 8.489, 11.243], [4.735, 9.194, 8.864], [1.703, 9.208, 11.53], [6.748, 2.186, 5.319], [8.228, 0.535, 11.442], [2.865, 2.581, 6.322], [6.34, 3.605, 7.43], [8.898, 7.745, 6.244], [1.711, 3.65, 5.885], [1.023, 4.974, 6.496], [5.766, 0.5, 7.085], [2.961, 5.872, 12.632], [8.3, 4.557, 12.763], [5.43, 6.338, 5.96], [4.28, 2.982, 5.682], [6.465, 2.51, 10.975], [6.027, 9.98, 8.336], [9.657, 0.68, 8.016], [10.002, 2.903, 11.569], [5.428, 6.012, 7.576], [2.886, 7.628, 7.812], [1.308, 4.886, 8.098], [3.864, 0.737, 11.809], [1.512, 6.283, 10.314], [9.919, 5.189, 6.304], [6.62, 0.318, 9.539], [0.443, 5.233, 12.352], [6.574, 5.019, 8.212], [10.076, 2.051, 8.81], [5.82, 3.424, 5.889], [4.211, 3.662, 9.983], [6.699, 0.922, 11.017], [5.442, 0.323, 11.898], [1.55, 6.298, 11.946], [6.456, 7.503, 5.531], [1.636, 2.994, 10.114], [9.991, 4.618, 9.715], [7.07, 8.876, 7.745], [10.265, 3.727, 14.225], [5.63, 3.875, 10.716], [6.541, 4.824, 9.78], [9.84, 4.113, 12.691], [7.375, 9.029, 15.054], [9.284, 9.956, 10.804], [3.097, 2.569, 7.921], [2.08, 8.963, 5.726], [1.762, 10.338, 6.556], [2.645, 7.499, 6.207], [8.332, 1.097, 7.206], [2.472, 10.2, 8.0], [7.482, 9.965, 5.385], [10.321, 6.966, 8.255], [2.416, 8.805, 10.142], [4.007, 6.961, 5.518], [0.516, 5.772, 9.172], [2.814, 10.115, 12.293], [2.395, 1.121, 5.801], [9.389, 10.074, 9.187], [3.526, 1.205, 10.283], [0.201, 0.15, 6.885], [9.241, 6.435, 7.134], [7.943, 5.784, 7.825], [10.515, 3.087, 10.022], [3.154, 8.936, 8.733], [0.309, 10.05, 11.36], [3.086, 2.601, 9.531], [5.884, 4.93, 5.233], [5.392, 4.021, 21.52], [5.395, 7.522, 21.514], [7.92, 0.528, 21.714], [0.851, 7.542, 19.24], [7.917, 7.526, 21.711], [4.136, 0.521, 23.097], [7.867, 1.754, 18.206], [9.386, 4.024, 23.109], [2.666, 7.518, 21.704], [6.698, 5.516, 15.614], [6.236, 3.378, 14.273], [0.145, 0.534, 21.516], [1.409, 2.654, 19.661], [2.762, 7.535, 18.848], [4.137, 4.02, 23.103], [0.898, 0.057, 18.452], [5.077, 3.964, 15.956], [5.426, 2.274, 23.477], [7.301, 1.297, 14.274], [0.142, 4.022, 21.526], [9.386, 7.525, 23.098], [0.27, 2.729, 15.756], [5.996, 4.012, 19.37], [2.986, 2.267, 23.532], [1.343, 9.353, 19.984], [4.264, 2.735, 19.431], [0.178, 9.276, 23.46], [3.056, 10.327, 15.492], [1.554, 9.272, 21.993], [0.144, 7.52, 21.516], [2.67, 0.525, 21.707], [2.987, 9.27, 23.518], [6.265, 3.478, 17.491], [4.94, 0.662, 19.464], [2.873, 3.988, 18.83], [7.08, 5.796, 19.822], [8.236, 5.78, 23.531], [9.389, 0.526, 23.101], [5.397, 0.532, 21.518], [1.55, 2.272, 22.006], [2.846, 3.894, 13.967], [5.425, 9.273, 23.465], [0.436, 3.8, 17.418], [6.802, 5.774, 22.003], [4.656, 7.553, 19.145], [7.917, 4.025, 21.723], [2.034, 1.886, 14.674], [2.987, 5.774, 23.529], [10.334, 4.049, 19.334], [6.804, 9.276, 22.001], [6.651, 2.052, 19.885], [9.394, 7.108, 13.288], [4.707, 10.045, 16.597], [9.564, 0.861, 18.579], [4.135, 7.519, 23.093], [1.55, 5.769, 22.005], [8.239, 9.275, 23.529], [6.632, 5.315, 13.422], [0.176, 5.776, 23.477], [6.802, 2.276, 22.008], [4.479, 5.376, 19.098], [9.88, 1.078, 14.434], [9.455, 6.074, 19.186], [3.356, 3.845, 16.933], [8.455, 3.517, 18.957], [0.332, 8.803, 17.808], [6.14, 0.568, 17.805], [5.595, 9.263, 19.822], [8.238, 2.274, 23.537], [5.426, 5.773, 23.469], [0.178, 2.271, 23.48], [2.666, 4.021, 21.72], [5.867, 9.476, 15.097], [7.62, 6.307, 17.651], [6.195, 2.092, 14.653], [6.968, 7.13, 12.557], [7.729, 7.639, 15.739], [3.64, 1.996, 12.822], [1.433, 5.446, 19.696], [3.487, 5.09, 13.601], [7.335, 6.478, 16.334], [4.966, 8.232, 17.363], [8.567, 1.018, 15.117], [5.188, 1.792, 15.511], [8.321, 7.874, 12.663], [1.386, 7.86, 12.346], [2.157, 0.774, 15.565], [8.672, 2.132, 16.235], [7.966, 9.151, 13.539], [3.404, 0.157, 18.291], [1.207, 0.956, 16.563], [2.871, 2.566, 13.759], [8.11, 6.072, 18.894], [8.291, 10.187, 15.863]]}, "run_times": ["melt and quench of 2 cells with the learned potential PET-MAD, 64 runs (166 atoms): 1,981 to 5,864 s each on 4 vCPUs (AMD EPYC, Intel Xeon).", "r²SCAN relaxation, 127 runs (166 atoms): 99 to 917 s each on 16 vCPUs (AMD EPYC, Intel Xeon).", "HSE06 single point, 4 runs (166 atoms): 399 to 1,049 s each on 16 vCPUs (AMD EPYC, Intel Xeon)."]}